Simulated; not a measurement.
{"formula": "Sr5Ga6", "space_group": "Cmmm", "property": "orbital make-up of the electronic states", "method": {"name": "r²SCAN, with Löwdin's projections of the states", "program": "our DFT code", "known_error": "In our tests on 61 crystals, our DFT code and VASP agreed within 0.05 eV on a centre and 1 point on a share nine times in ten, but another choice of orbitals often changes a share by 10 to 60% of itself, and typically moves a centre by 0.1 eV, or by 0.3 for an early metal's d and 0.7 for a metal's p."}, "notes": ["Our DFT code projects the states on free atoms' orbitals, made orthogonal by Löwdin's method, and our own script averages over energy, so counts and shares are approximate.", "A shell's centre is the mean energy of the middle 80% of its filled states, over all its element's atoms, and its marks are the means around their 10% and 90% points. Its count includes its share of the bonds, so a formally empty shell has one too.", "Energies are from the Fermi level, and states are counted down to −17 eV. A shell may have gaps between its marks, so its centre is a mean and needn't be a level. Weight in a distant band can pull a mark far out, and the centre too.", "Densities of states are of both spins, and are converged to about 5%, except beside narrow peaks and in dips. Those at the Fermi level are averaged over about 0.1 eV, so beside a steep edge they take in its tail.", "The rest of the states lies in shells that aren't named, such as most elements' outer s, or in no orbital, as between the atoms. Most metals' empty p shells aren't projected on, so their neighbours' counts and shares take in part of that weight.", "The empty d shell of Sr is projected on for the shares, and not for the counts.", "The d shell of Sr is wide enough to take in part of the neighbours' states, so its weight at the Fermi level can be too high."], "caution": "The crystal's structure or ground state is in some doubt; see the notes after the results.", "structure": {"cell": {"a": 4.366, "b": 31.301, "c": 4.792}, "sites": [["Sr", "2a", 0, 0, 0], ["Sr", "4i", 0, 0.3869, 0], ["Sr", "4j", 0, 0.1962, 0.5], ["Ga", "4i", 0, 0.2714, 0], ["Ga", "4j", 0, 0.0825, 0.5], ["Ga", "4j", 0, 0.4601, 0.5]], "relaxed_in": "r²SCAN", "starting_structure": "a calculated one from the Alexandria database"}, "values": {"filled_shells": {"Ga 4s": {"electrons_per_atom": 1.3, "centre_eV": -5.99, "lower_mark_eV": -8.0, "upper_mark_eV": -2.7}, "Ga 4p": {"electrons_per_atom": 2.8, "centre_eV": -1.63, "lower_mark_eV": -5.5, "upper_mark_eV": -0.2}}, "states_at_the_fermi_level_per_eV_per_atom": 0.67, "mean_states_per_eV_per_atom_in_ranges_from_the_fermi_level": {"−1.5 to 0 eV": 0.68, "−0.3 to 0 eV": 0.78, "0 to 0.3 eV": 0.57, "0 to 1.5 eV": 0.51}, "shares_at_the_fermi_level_percent": {"Ga 4p": 57, "Sr 4d": 36, "Ga 4s": 1, "the rest": 5}, "states_at_the_fermi_level_per_eV_per_atom_of_its_element": {"Sr 4d": 0.54, "Ga 4s": 0.01, "Ga 4p": 0.7}}, "ground_state": {"method": "r²SCAN", "program": "our DFT code", "energy_above_hull_meV_per_atom": 18, "magnetic_order": "none"}, "notes_on_the_results": {"notes": ["Within 1.5 eV of the Fermi level the density of states, per eV and atom and averaged over about 0.1 eV, is highest (0.90) at −0.50 eV. It stays above half of that from −1.88 to +0.38 eV, which reaches beyond those 1.5 eV. Within 1.5 eV of the Fermi level it is lowest (0.32) at +0.70 eV.", "The remaining notes are on the crystal's structure and ground state.", "Learned potentials relaxed some other structures of this formula and put them higher, and DFT didn't calculate them, so one may still be lower."]}, "run_times": {"this_property": ["Our DFT code, r²SCAN single point with density of states, 2 runs (11 atoms, 8×8×8 k-mesh, 3,150-point k-mesh for the density of states): 65 to 72 s each on 16 vCPUs (AMD EPYC).", "Of these, the runs added for the analysis of the shells (methods run: r²SCAN) used 17 vCPU-minutes.", "Of these, the runs added for the analysis of the Fermi level (methods run: r²SCAN) used 19 vCPU-minutes.", "A calculation may also rest on runs that weren't added for it."]}}